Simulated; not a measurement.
{"formula": "Cs2KGaAs2", "space_group": "Ibam", "property": "orbital make-up of the electronic states", "method": {"name": "r²SCAN+rVV10, with Löwdin's projections of the states", "program": "our DFT code", "known_error": "In our tests on 61 crystals, our DFT code and VASP agreed within 0.05 eV on a centre and 1 point on a share nine times in ten, but another choice of orbitals often changes a share by 10 to 60% of itself, and typically moves a centre by 0.1 eV, or by 0.3 for an early metal's d and 0.7 for a metal's p."}, "notes": ["Our DFT code projects the states on free atoms' orbitals, made orthogonal by Löwdin's method, and our own script averages over energy, so counts and shares are approximate.", "A shell's centre is the mean energy of the middle 80% of its filled states, over all its element's atoms, and its marks are the means around their 10% and 90% points. Its count includes its share of the bonds, so a formally empty shell has one too.", "Energies are from the valence-band top, and states are counted down to −17 eV. A shell may have gaps between its marks, so its centre is a mean and needn't be a level. Weight in a distant band can pull a mark far out, and the centre too.", "The shares of the highest filled and the lowest empty state are means over any states that are degenerate with them. Those within 0.3 eV can differ, since a flatter band nearby can outweigh that state.", "The empty d shell of Cs isn't projected on, so the other atoms' shares take in part of that weight.", "These states are calculated without spin–orbit coupling, which would split Cs 5p.", "The remaining notes are on the crystal's structure and ground state.", "The gap in r²SCAN+rVV10 is typically 20 to 30% too narrow, by our tests."], "caution": "Some of these results are doubtful; see the notes after them.", "structure": {"cell": {"a": 7.59, "b": 15.682, "c": 6.826}, "sites": [["Cs", "8j", 0.2436, 0.3261, 0], ["K", "4a", 0, 0, 0.25], ["Ga", "4b", 0.5, 0, 0.25], ["As", "8j", 0.1796, 0.585, 0]], "relaxed_in": "r²SCAN+rVV10", "starting_structure": "a calculated one from the Alexandria database"}, "values": {"filled_shells": {"Cs 5p": {"electrons_per_atom": 5.9, "centre_eV": -9.65, "lower_mark_eV": -10.2, "upper_mark_eV": -9.1}, "K 3p": {"electrons_per_atom": 6.0, "centre_eV": -14.76, "lower_mark_eV": -15.0, "upper_mark_eV": -14.5}, "Ga 4s": {"electrons_per_atom": 1.1, "centre_eV": -6.05, "lower_mark_eV": -11.0, "upper_mark_eV": -4.4}, "Ga 4p": {"electrons_per_atom": 1.9, "centre_eV": null, "lower_mark_eV": null, "upper_mark_eV": -1.0}, "As 4s": {"electrons_per_atom": 1.6, "centre_eV": -9.5, "lower_mark_eV": -11.0, "upper_mark_eV": -6.1}, "As 4p": {"electrons_per_atom": 4.3, "centre_eV": -1.26, "lower_mark_eV": -4.1, "upper_mark_eV": -0.2}}, "shares_within_0.3_eV_of_the_valence_band_top_percent": {"As 4p": 90, "Ga 4p": 1, "the rest": 9}, "shares_within_0.3_eV_of_the_conduction_band_bottom_percent": {"As 4s": 22, "As 4p": 10, "Ga 4s": 2, "the rest": 65}, "shares_of_the_highest_filled_state_percent": {"As 4p": 94, "the rest": 6}, "shares_of_the_lowest_empty_state_percent": {"As 4s": 25, "As 4p": 2, "Ga 4s": 2, "the rest": 70}}, "ground_state": {"method": "r²SCAN+rVV10", "program": "our DFT code", "energy_above_hull_meV_per_atom": 0, "magnetic_order": "none"}, "notes_on_the_results": {"notes": ["Part of Ga 4p lies far down, among the s bands, which pull its lower mark down to −10.3 eV, and can pull its centre too, which comes out at −4.15 eV, so neither is given as a value.", "The highest energy at which Cs 5p holds most of the states is −9.12 eV, with no empty range between that and the next filled states. The highest energy at which K 3p holds most of the states is −14.47 eV, and the next band begins 3.15 eV above that.", "The rest of the states lies in shells that aren't named, such as most elements' outer s, or in no orbital, as between the atoms. At the conduction-band bottom it is so large that the named shells are a poor description. Most metals' empty p shells aren't projected on, so their neighbours' counts and shares take in part of that weight."]}, "run_times": {"this_property": ["Our DFT code, r²SCAN+rVV10 single point with density of states (12 atoms, 4×4×4 k-mesh, 9×9×9 k-mesh for the density of states): 20 s on 16 vCPUs (AMD EPYC)."]}}